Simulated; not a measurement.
{"formula": "U2O5", "space_group": "C2/c", "property": "electric field gradients and quadrupole couplings", "method": {"name": "r²SCAN+U (U = 1 eV on uranium)", "program": "dft", "known_error": "In our tests on 74 crystals, none a known magnet or with a U, 83 quadrupole couplings lay typically 10% from the measured ones, but small ones can be far off, and in four salts with nearly degenerate d orbitals Fe's Mössbauer splittings were mostly 1.6 to 3 times too large."}, "notes": ["The gradients are for atoms at rest. Vzz is the tensor's principal value of largest size. A coupling is the size of eQVzz/h, for the isotope's tabulated quadrupole moment Q (Stone, IAEA, INDC(NDS)-0833, 2021). A site's number counts its element's sites in the structure's order.", "Spin–orbit coupling is left out, which can move the gradients at and beside U. In our tests it moved some heavy elements' by next to nothing, and Bi's in Bi₂Se₃ by over half.", "The gradients are those of the magnetic state, whose order, uneven filling of the orbitals or slight distortion can give a site a gradient or an asymmetry that the structure's symmetry forbids. Where it makes a site's atoms differ, the largest is given. An NQR line leaves out the hyperfine field of that order, which would split it.", "The remaining notes are on the crystal's structure and ground state.", "The ground state's moments on uranium are the spins alone, without the orbital moments that spin–orbit coupling brings. The real moments on uranium, and their order, may be quite different, or they may vanish.", "In our tests on UO₂, CeO₂ and CeF₃, the gap in r²SCAN+U was about 1 to 3 eV too narrow (against the measured gaps in Chen and Kaltsoyannis, J. Phys. Chem. C 126, 11426, 2022; Lukens et al., Chemical Science, 2023; and Itoh et al., Journal of Luminescence, 2009).", "With spin–orbit coupling a gap in r²SCAN+U is usually too narrow, so it needn't be nearer the real one than the gap without.", "r²SCAN+U can choose the wrong magnetic order, or give one to a crystal that really has none."], "caution": "The crystal's structure or ground state is in some doubt; see the notes after the results.", "values": {"sites": {"U1": {"Vzz_1e21_V_per_m2": null}, "U2": {"Vzz_1e21_V_per_m2": null}, "O1": {"Vzz_1e21_V_per_m2": -1.78, "asymmetry": 0.25, "Vzz_axis": "at 89° to its shortest bond (to U)", "isotope": "17O", "quadrupole_coupling_size_MHz": 1.1, "highest_NQR_line_MHz": 0.327}, "O2": {"Vzz_1e21_V_per_m2": -3.04, "asymmetry": 0.32, "Vzz_axis": "at 87° to its shortest bond (to U)", "isotope": "17O", "quadrupole_coupling_size_MHz": 1.88, "highest_NQR_line_MHz": 0.553}, "O3": {"Vzz_1e21_V_per_m2": 3.07, "asymmetry": 0.14, "Vzz_axis": "towards a neighbouring U", "isotope": "17O", "quadrupole_coupling_size_MHz": 1.9, "highest_NQR_line_MHz": 0.568}}}, "structure": {"cell": {"a": 9.236, "b": 6.749, "c": 8.009, "beta": 115.41}, "sites": [["U", "4a", 0, 0, 0], ["U", "4e", 0, 0.4673, 0.25], ["O", "4e", 0, 0.1082, 0.25], ["O", "8f", 0.0083, 0.3027, 0.9615], ["O", "8f", 0.2333, 0.4714, 0.3623]], "relaxed_in": "r²SCAN+U (U = 1 eV on uranium)", "starting_structure": "a calculated one from the Open Quantum Materials Database"}, "ground_state": {"method": "r²SCAN+U", "program": "dft", "energy_above_hull_meV_per_atom": 0, "magnetic_order": "ferrimagnetic"}, "notes_on_the_results": {"notes": ["In 10²¹ V/m², Vzz comes out as −48.9 (asymmetry 0.47) at U1 and −17.5 (asymmetry 0.41) at U2. That isn't given as a value, since the f shell may be partly filled, and this calculation can't be relied on for which of its orbitals are filled.", "By Löwdin's projections, O1's p orbital along the axis of Vzz holds 1.65 electrons, and the two across it 1.56 each on average; O2's p orbital along the axis of Vzz holds 1.66 electrons, and the two across it 1.55 each on average; O3's p orbital along the axis of Vzz holds 1.47 electrons, and the two across it 1.61 each on average. These counts move charge from anions to cations, so they compare only between sites with like neighbours, and to about 0.03 electron. In our tests an imbalance of under 0.2 electron followed the gradient poorly.", "The remaining notes are on the crystal's structure and ground state.", "The electrons with a U may settle in several states, and this is the lowest that a search found in this cell."]}, "run_times": {"this_property": ["r²SCAN+U single point with electric field gradients (14 atoms, 192 k-points, spin-polarised): 21 s on 16 vCPUs (AMD EPYC).", "r²SCAN+U single point (14 atoms, 192 k-points, spin-polarised): 26 s on 16 vCPUs (AMD EPYC).", "Together these used 13 vCPU-minutes."]}}